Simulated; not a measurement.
{"material": "amorphous Si₂Y₂O₇ on GaN", "family": "amorphous insulators on GaN and silicon carbide", "design": {"channel": "GaN", "host": "Si", "guest": "Y", "share": 0.5, "nitrogen": 0}, "what": "one periodic stack of amorphous Si₂Y₂O₇ and GaN(0001), with two interfaces", "formula": "Ga120Y20H18N120O79Si20", "method": "Quenched from the melt with the learned potential PET-MAD, and partly relaxed in r²SCAN with the channel's inner planes held. The barriers use this stack's line-up, HSE06 edges for the channel, and dielectric-dependent PBE0 edges for the vibrating glass. The channel is two mirrored halves, whose backs are capped with hydrogen and face each other across a gap.", "check_against_measurements": {"summary": "Barriers for holes were compared with 18 photoemission values from three groups, mostly of simple oxides on GaN. A change of insulator within one group's values was 0.63 eV off, against 1.03 eV for predicting no change, but among the metal oxides alone it was hardly better than predicting no change. Barriers for electrons failed the same check (1.6 eV off, no better than no change), and oxynitrides, the interface's own dipole and the other properties are unchecked.", "properties": {"barrier for holes": {"bar": "missed, with an error in a change of 0.63 eV, where 0.5 was allowed and predicting no change gives 1.03", "least_change_taken_as_resolved": "0.65 eV"}}, "failed": {"barrier for electrons": "an error in a change of 1.63 eV, against a bar of 0.50 and 1.60 for predicting no change"}}, "known_limit": "Against 12 measured cases on GaN and SiC, ten of this method's conduction edges were within about 0.8 eV, as often high as low. MgO's was about 3 eV too low, and that of an oxide of Al and Ti 1.5 eV too high. So a change in the barrier for electrons between insulators was no better than predicting none.", "caveats": ["By our own rule, a cell is partly crystallised if its cations' strongest Bragg peak is over half a perfect crystal's. Glassy ones have 0.15 to 0.4 of it, and some lie between.", "The hybrid's gaps of these glasses can miss those of real films by about 2 eV either way. Silica's is 9.9 eV against a measured 8.9 (Afanas'ev and Stesmans, 2000), and MgO's barriers on GaN are 2.3 eV for holes and 0.1 for electrons, against a measured 1.2 and 2.8 (Supardan and colleagues, 2019)."], "against_photoemission": "This very pair wasn't compared. In the check's SiO₂ on GaN, the barrier for holes is within 0.1 eV of the median of 2 series of measurements (whose values span 1.2 eV). This design may miss by another amount.", "quench_ps": 13.8, "partly_crystallised": false, "strongest_bragg_peak_of_the_cations": 0.235, "barriers_ev": {"electrons": 2.93, "holes": 1.209}, "r2scan_gap_at_one_k_point_ev": 2.243, "largest_force_left_ev_angstrom": 0.118, "structure_from_learned_potential": {"lattice_angstrom": [[9.567, 5.524, 0.0], [-9.567, 5.524, 0.0], [0.0, 0.0, 45.983]], "sites_fractional": [["Ga", 0.9956, 0.4949, 0.6103], ["Ga", 0.1567, 0.8243, 0.6117], ["Ga", 0.9959, 0.9984, 0.612], ["Ga", 0.1669, 0.3305, 0.6109], ["Ga", 0.3297, 0.6607, 0.6102], ["Ga", 0.3337, 0.1638, 0.6082], ["Ga", 0.4958, 0.497, 0.6058], ["Ga", 0.6652, 0.8308, 0.6114], ["Ga", 0.4962, 0.9936, 0.6078], ["Ga", 0.6652, 0.3279, 0.6097], ["Ga", 0.8285, 0.6633, 0.6075], ["Ga", 0.8324, 0.1634, 0.6124], ["N", 0.1631, 0.663, 0.5971], ["N", 0.3242, 0.9906, 0.5963], ["N", 0.1661, 0.1645, 0.5968], ["N", 0.3272, 0.496, 0.5945], ["N", 0.4964, 0.8269, 0.5966], ["N", 0.5002, 0.3303, 0.5952], ["N", 0.6646, 0.6653, 0.5951], ["N", 0.8309, 0.9978, 0.5965], ["N", 0.6655, 0.1615, 0.5959], ["N", 0.8295, 0.4948, 0.5957], ["N", 0.9975, 0.8321, 0.5967], ["N", 0.0003, 0.3313, 0.5975], ["Ga", 0.1663, 0.6665, 0.5541], ["Ga", 0.3314, 0.9981, 0.5535], ["Ga", 0.1661, 0.1665, 0.554], ["Ga", 0.3315, 0.4993, 0.5529], ["Ga", 0.5, 0.832, 0.5538], ["Ga", 0.5005, 0.3327, 0.5529], ["Ga", 0.6669, 0.6677, 0.553], ["Ga", 0.8331, 0.0, 0.5544], ["Ga", 0.6676, 0.1663, 0.5537], ["Ga", 0.8328, 0.4989, 0.5534], ["Ga", 0.0006, 0.8344, 0.5539], ["Ga", 0.0, 0.3328, 0.5544], ["N", 0.0, 0.5, 0.5398], ["N", 0.1667, 0.8333, 0.5398], ["N", 0.0, 0.0, 0.5398], ["N", 0.1667, 0.3333, 0.5398], ["N", 0.3333, 0.6667, 0.5398], ["N", 0.3333, 0.1667, 0.5398], ["N", 0.5, 0.5, 0.5398], ["N", 0.6667, 0.8333, 0.5398], ["N", 0.5, 0.0, 0.5398], ["N", 0.6667, 0.3333, 0.5398], ["N", 0.8333, 0.6667, 0.5398], ["N", 0.8333, 0.1667, 0.5398], ["Ga", 0.0, 0.5, 0.4972], ["Ga", 0.1667, 0.8333, 0.4972], ["Ga", 0.0, 0.0, 0.4972], ["Ga", 0.1667, 0.3333, 0.4972], ["Ga", 0.3333, 0.6667, 0.4972], ["Ga", 0.3333, 0.1667, 0.4972], ["Ga", 0.5, 0.5, 0.4972], ["Ga", 0.6667, 0.8333, 0.4972], ["Ga", 0.5, 0.0, 0.4972], ["Ga", 0.6667, 0.3333, 0.4972], ["Ga", 0.8333, 0.6667, 0.4972], ["Ga", 0.8333, 0.1667, 0.4972], ["N", 0.1667, 0.6667, 0.4833], ["N", 0.3333, 1.0, 0.4833], ["N", 0.1667, 0.1667, 0.4833], ["N", 0.3333, 0.5, 0.4833], ["N", 0.5, 0.8333, 0.4833], ["N", 0.5, 0.3333, 0.4833], ["N", 0.6667, 0.6667, 0.4833], ["N", 0.8333, 1.0, 0.4833], ["N", 0.6667, 0.1667, 0.4833], ["N", 0.8333, 0.5, 0.4833], ["N", 0.0, 0.8333, 0.4833], ["N", 1.0, 0.3333, 0.4833], ["Ga", 0.1667, 0.6667, 0.4407], ["Ga", 0.3333, 1.0, 0.4407], ["Ga", 0.1667, 0.1667, 0.4407], ["Ga", 0.3333, 0.5, 0.4407], ["Ga", 0.5, 0.8333, 0.4407], ["Ga", 0.5, 0.3333, 0.4407], ["Ga", 0.6667, 0.6667, 0.4407], ["Ga", 0.8333, 1.0, 0.4407], ["Ga", 0.6667, 0.1667, 0.4407], ["Ga", 0.8333, 0.5, 0.4407], ["Ga", 0.0, 0.8333, 0.4407], ["Ga", 1.0, 0.3333, 0.4407], ["N", 0.0, 0.5, 0.4268], ["N", 0.1667, 0.8333, 0.4268], ["N", 0.0, 0.0, 0.4268], ["N", 0.1667, 0.3333, 0.4268], ["N", 0.3333, 0.6667, 0.4268], ["N", 0.3333, 0.1667, 0.4268], ["N", 0.5, 0.5, 0.4268], ["N", 0.6667, 0.8333, 0.4268], ["N", 0.5, 0.0, 0.4268], ["N", 0.6667, 0.3333, 0.4268], ["N", 0.8333, 0.6667, 0.4268], ["N", 0.8333, 0.1667, 0.4268], ["Ga", 0.0, 0.5, 0.3842], ["Ga", 0.1667, 0.8333, 0.3842], ["Ga", 0.0, 0.0, 0.3842], ["Ga", 0.1667, 0.3333, 0.3842], ["Ga", 0.3333, 0.6667, 0.3842], ["Ga", 0.3333, 0.1667, 0.3842], ["Ga", 0.5, 0.5, 0.3842], ["Ga", 0.6667, 0.8333, 0.3842], ["Ga", 0.5, 0.0, 0.3842], ["Ga", 0.6667, 0.3333, 0.3842], ["Ga", 0.8333, 0.6667, 0.3842], ["Ga", 0.8333, 0.1667, 0.3842], ["N", 0.1667, 0.6667, 0.3703], ["N", 0.3333, 1.0, 0.3703], ["N", 0.1667, 0.1667, 0.3703], ["N", 0.3333, 0.5, 0.3703], ["N", 0.5, 0.8333, 0.3703], ["N", 0.5, 0.3333, 0.3703], ["N", 0.6667, 0.6667, 0.3703], ["N", 0.8333, 1.0, 0.3703], ["N", 0.6667, 0.1667, 0.3703], ["N", 0.8333, 0.5, 0.3703], ["N", 0.0, 0.8333, 0.3703], ["N", 1.0, 0.3333, 0.3703], ["H", 0.3333, 1.0, 0.3481], ["H", 0.1667, 0.1667, 0.3481], ["H", 0.3333, 0.5, 0.3481], ["H", 0.5, 0.8333, 0.3481], ["H", 0.6667, 0.6667, 0.3481], ["H", 0.6667, 0.1667, 0.3481], ["H", 0.8333, 0.5, 0.3481], ["H", 0.0, 0.8333, 0.3481], ["H", 1.0, 0.3333, 0.3481], ["Ga", 0.0062, 0.5017, 0.0009], ["Ga", 0.1727, 0.8318, 0.9994], ["Ga", 0.0137, 0.007, 0.0001], ["Ga", 0.1713, 0.3347, 0.9983], ["Ga", 0.3371, 0.667, 0.9995], ["Ga", 0.3415, 0.1728, 0.002], ["Ga", 0.5039, 0.5033, 0.0013], ["Ga", 0.6716, 0.8422, 0.0036], ["Ga", 0.5004, 0.0024, 0.9974], ["Ga", 0.6736, 0.337, 0.0005], ["Ga", 0.8355, 0.6719, 0.0005], ["Ga", 0.8381, 0.1694, 0.9993], ["N", 0.17, 0.6663, 0.0147], ["N", 0.3363, 0.0022, 0.0134], ["N", 0.1738, 0.1715, 0.0151], ["N", 0.3362, 0.4988, 0.0138], ["N", 0.502, 0.8389, 0.0138], ["N", 0.5099, 0.3394, 0.0143], ["N", 0.6699, 0.6716, 0.0151], ["N", 0.8446, 0.0075, 0.0133], ["N", 0.6693, 0.1669, 0.0131], ["N", 0.8383, 0.5061, 0.0135], ["N", 0.0046, 0.8357, 0.0131], ["N", 0.0044, 0.3329, 0.0138], ["Ga", 0.1671, 0.6666, 0.0566], ["Ga", 0.3339, 0.9998, 0.0561], ["Ga", 0.1674, 0.1678, 0.0568], ["Ga", 0.3329, 0.4994, 0.0562], ["Ga", 0.499, 0.8341, 0.0563], ["Ga", 0.5016, 0.3343, 0.0569], ["Ga", 0.6671, 0.6668, 0.0572], ["Ga", 0.836, 0.0022, 0.0565], ["Ga", 0.6665, 0.1659, 0.0559], ["Ga", 0.8342, 0.501, 0.0564], ["Ga", 0.0011, 0.8338, 0.0561], ["Ga", 0.0011, 0.333, 0.0562], ["N", 0.0, 0.5, 0.0704], ["N", 0.1667, 0.8333, 0.0704], ["N", 0.0, 0.0, 0.0704], ["N", 0.1667, 0.3333, 0.0704], ["N", 0.3333, 0.6667, 0.0704], ["N", 0.3333, 0.1667, 0.0704], ["N", 0.5, 0.5, 0.0704], ["N", 0.6667, 0.8333, 0.0704], ["N", 0.5, 0.0, 0.0704], ["N", 0.6667, 0.3333, 0.0704], ["N", 0.8333, 0.6667, 0.0704], ["N", 0.8333, 0.1667, 0.0704], ["Ga", 0.0, 0.5, 0.113], ["Ga", 0.1667, 0.8333, 0.113], ["Ga", 0.0, 0.0, 0.113], ["Ga", 0.1667, 0.3333, 0.113], ["Ga", 0.3333, 0.6667, 0.113], ["Ga", 0.3333, 0.1667, 0.113], ["Ga", 0.5, 0.5, 0.113], ["Ga", 0.6667, 0.8333, 0.113], ["Ga", 0.5, 0.0, 0.113], ["Ga", 0.6667, 0.3333, 0.113], ["Ga", 0.8333, 0.6667, 0.113], ["Ga", 0.8333, 0.1667, 0.113], ["N", 0.1667, 0.6667, 0.1269], ["N", 0.3333, 1.0, 0.1269], ["N", 0.1667, 0.1667, 0.1269], ["N", 0.3333, 0.5, 0.1269], ["N", 0.5, 0.8333, 0.1269], ["N", 0.5, 0.3333, 0.1269], ["N", 0.6667, 0.6667, 0.1269], ["N", 0.8333, 1.0, 0.1269], ["N", 0.6667, 0.1667, 0.1269], ["N", 0.8333, 0.5, 0.1269], ["N", 0.0, 0.8333, 0.1269], ["N", 1.0, 0.3333, 0.1269], ["Ga", 0.1667, 0.6667, 0.1694], ["Ga", 0.3333, 1.0, 0.1694], ["Ga", 0.1667, 0.1667, 0.1694], ["Ga", 0.3333, 0.5, 0.1694], ["Ga", 0.5, 0.8333, 0.1694], ["Ga", 0.5, 0.3333, 0.1694], ["Ga", 0.6667, 0.6667, 0.1694], ["Ga", 0.8333, 1.0, 0.1694], ["Ga", 0.6667, 0.1667, 0.1694], ["Ga", 0.8333, 0.5, 0.1694], ["Ga", 0.0, 0.8333, 0.1694], ["Ga", 1.0, 0.3333, 0.1694], ["N", 0.0, 0.5, 0.1834], ["N", 0.1667, 0.8333, 0.1834], ["N", 0.0, 0.0, 0.1834], ["N", 0.1667, 0.3333, 0.1834], ["N", 0.3333, 0.6667, 0.1834], ["N", 0.3333, 0.1667, 0.1834], ["N", 0.5, 0.5, 0.1834], ["N", 0.6667, 0.8333, 0.1834], ["N", 0.5, 0.0, 0.1834], ["N", 0.6667, 0.3333, 0.1834], ["N", 0.8333, 0.6667, 0.1834], ["N", 0.8333, 0.1667, 0.1834], ["Ga", 0.0, 0.5, 0.2259], ["Ga", 0.1667, 0.8333, 0.2259], ["Ga", 0.0, 0.0, 0.2259], ["Ga", 0.1667, 0.3333, 0.2259], ["Ga", 0.3333, 0.6667, 0.2259], ["Ga", 0.3333, 0.1667, 0.2259], ["Ga", 0.5, 0.5, 0.2259], ["Ga", 0.6667, 0.8333, 0.2259], ["Ga", 0.5, 0.0, 0.2259], ["Ga", 0.6667, 0.3333, 0.2259], ["Ga", 0.8333, 0.6667, 0.2259], ["Ga", 0.8333, 0.1667, 0.2259], ["N", 0.1667, 0.6667, 0.2398], ["N", 0.3333, 1.0, 0.2398], ["N", 0.1667, 0.1667, 0.2398], ["N", 0.3333, 0.5, 0.2398], ["N", 0.5, 0.8333, 0.2398], ["N", 0.5, 0.3333, 0.2398], ["N", 0.6667, 0.6667, 0.2398], ["N", 0.8333, 1.0, 0.2398], ["N", 0.6667, 0.1667, 0.2398], ["N", 0.8333, 0.5, 0.2398], ["N", 0.0, 0.8333, 0.2398], ["N", 1.0, 0.3333, 0.2398], ["H", 0.3333, 1.0, 0.262], ["H", 0.1667, 0.1667, 0.262], ["H", 0.3333, 0.5, 0.262], ["H", 0.5, 0.8333, 0.262], ["H", 0.6667, 0.6667, 0.262], ["H", 0.6667, 0.1667, 0.262], ["H", 0.8333, 0.5, 0.262], ["H", 0.0, 0.8333, 0.262], ["H", 1.0, 0.3333, 0.262], ["O", 0.115, 0.7744, 0.654], ["Y", 0.5883, 0.1305, 0.7358], ["O", 0.4899, 0.1605, 0.9093], ["O", 0.9419, 0.261, 0.8575], ["O", 0.7677, 0.8063, 0.7058], ["O", 0.6879, 0.2435, 0.7782], ["O", 0.686, 0.8425, 0.9634], ["O", 0.4809, 0.113, 0.6941], ["O", 0.016, 0.0923, 0.7069], ["O", 0.0534, 0.2161, 0.7577], ["O", 0.7619, 0.5768, 0.8167], ["O", 0.3684, 0.6645, 0.8992], ["O", 0.3361, 0.7586, 0.7756], ["Si", 0.2023, 0.1809, 0.9475], ["O", 0.9573, 0.3724, 0.7638], ["Y", 0.0192, 0.8267, 0.933], ["O", 0.0693, 0.3852, 0.7119], ["O", 0.6704, 0.8232, 0.6507], ["Si", 0.7805, 0.5149, 0.7223], ["O", 0.2394, 0.4722, 0.7592], ["O", 0.1651, 0.2977, 0.9587], ["Y", 0.5298, 0.358, 0.9271], ["O", 0.9046, 0.9032, 0.9051], ["O", 0.4705, 0.4743, 0.8958], ["Y", 0.8773, 0.3206, 0.6877], ["Y", 0.325, 0.8728, 0.6864], ["Si", 0.5017, 0.1546, 0.6606], ["O", 0.7256, 0.4843, 0.8917], ["O", 0.7562, 0.1225, 0.7102], ["O", 0.9801, 0.6234, 0.9184], ["O", 0.8433, 0.5936, 0.7526], ["Si", 0.9515, 0.4031, 0.8453], ["Si", 0.3917, 0.3546, 0.8125], ["O", 0.4295, 0.841, 0.7209], ["Si", 0.0087, 0.0689, 0.7414], ["O", 0.3282, 0.651, 0.9612], ["O", 0.7991, 0.3636, 0.8323], ["Y", 0.7487, 0.7498, 0.752], ["O", 0.4785, 0.3126, 0.8361], ["Si", 0.9602, 0.6394, 0.663], ["O", 0.853, 0.8215, 0.7934], ["Y", 0.5936, 0.1992, 0.8203], ["O", 0.3085, 0.2203, 0.7227], ["Si", 0.1039, 0.1068, 0.8261], ["O", 0.5636, 0.7058, 0.8649], ["O", 0.7386, 0.3558, 0.718], ["Y", 0.776, 0.993, 0.9195], ["Si", 0.876, 0.4955, 0.898], ["O", 0.1648, 0.8063, 0.9603], ["Y", 0.8154, 0.9951, 0.6815], ["O", 0.0259, 0.7187, 0.8072], ["Y", 0.2557, 0.8748, 0.805], ["O", 0.6398, 0.5289, 0.7186], ["O", 0.9832, 0.46, 0.9616], ["Y", 0.282, 0.5737, 0.8051], ["O", 0.3319, 0.8972, 0.9069], ["O", 0.907, 0.6001, 0.6967], ["O", 0.8411, 0.3453, 0.9136], ["O", 0.4168, 0.0178, 0.8432], ["Si", 0.3411, 0.5027, 0.6618], ["O", 0.8147, 0.7005, 0.959], ["O", 0.4374, 0.5149, 0.8211], ["O", 0.0083, 0.0173, 0.6511], ["Y", 0.8814, 0.4851, 0.7895], ["Si", 0.4934, 0.6312, 0.8957], ["O", 0.0777, 0.0707, 0.8616], ["Si", 0.8455, 0.1026, 0.8449], ["O", 0.6308, 0.7185, 0.918], ["O", 0.4895, 0.0143, 0.9577], ["O", 0.6427, 0.2912, 0.6499], ["O", 0.7894, 0.9983, 0.8715], ["O", 0.8235, 0.1798, 0.9574], ["Si", 0.4764, 0.0162, 0.9231], ["O", 0.1008, 0.8772, 0.8857], ["O", 0.2092, 0.3481, 0.6519], ["Y", 0.8153, 0.124, 0.7786], ["O", 0.0691, 0.0278, 0.9599], ["Si", 0.6654, 0.6943, 0.9511], ["O", 0.9651, 0.5025, 0.6505], ["O", 0.4737, 0.0011, 0.6477], ["O", 0.3641, 0.1642, 0.6488], ["O", 0.522, 0.6919, 0.7541], ["Y", 0.4099, 0.4437, 0.7394], ["Si", 0.4698, 0.8094, 0.7535], ["Y", 0.2983, 0.0669, 0.8784], ["O", 0.8321, 0.6531, 0.6482], ["O", 0.9806, 0.512, 0.8713], ["Si", 0.8927, 0.7392, 0.8157], ["O", 0.8865, 0.7928, 0.8499], ["Si", 0.2577, 0.061, 0.7355], ["O", 0.7162, 0.0819, 0.8244], ["Y", 0.6223, 0.5444, 0.8526], ["O", 0.2123, 0.9687, 0.7048], ["O", 0.43, 0.3452, 0.7795], ["Y", 0.6506, 0.6449, 0.6769], ["Y", 0.1879, 0.1456, 0.6782], ["O", 0.8506, 0.9784, 0.7522], ["O", 0.3981, 0.5209, 0.6944], ["O", 0.1075, 0.0083, 0.7522], ["Y", 0.4658, 0.8525, 0.8649], ["O", 0.5909, 0.9882, 0.9069], ["O", 0.8472, 0.1753, 0.6515], ["Y", 0.2109, 0.6723, 0.9297], ["O", 0.1638, 0.0091, 0.8163], ["O", 0.3114, 0.7423, 0.8332], ["Si", 0.0837, 0.3724, 0.7462], ["O", 0.5962, 0.963, 0.7646], ["O", 0.9492, 0.0925, 0.8186], ["Si", 0.8389, 0.3326, 0.9485], ["O", 0.3539, 0.2173, 0.9628], ["O", 0.547, 0.5359, 0.9608], ["O", 0.7001, 0.3434, 0.9595], ["O", 0.2377, 0.1698, 0.9141], ["O", 0.2216, 0.2689, 0.8201], ["O", 0.0589, 0.4704, 0.8186], ["Si", 0.9799, 0.9092, 0.8744], ["O", 0.3611, 0.038, 0.7566], ["O", 0.3172, 0.6302, 0.6505], ["O", 0.4779, 0.5088, 0.645]]}, "structure_after_r2scan": {"lattice_angstrom": [[9.567, 5.524, 0.0], [-9.567, 5.524, 0.0], [0.0, 0.0, 45.983]], "sites_fractional": [["Ga", 0.9939, 0.4955, 0.6107], ["Ga", 0.1553, 0.8248, 0.6118], ["Ga", 0.9944, 0.9985, 0.6122], ["Ga", 0.1656, 0.331, 0.6108], ["Ga", 0.3281, 0.6609, 0.6102], ["Ga", 0.3316, 0.1638, 0.6082], ["Ga", 0.4945, 0.4974, 0.6062], ["Ga", 0.6639, 0.8316, 0.6115], ["Ga", 0.4945, 0.9938, 0.6084], ["Ga", 0.6633, 0.3277, 0.61], ["Ga", 0.8268, 0.6634, 0.6074], ["Ga", 0.8308, 0.1638, 0.6124], ["N", 0.1613, 0.6633, 0.5972], ["N", 0.3231, 0.991, 0.5963], ["N", 0.1647, 0.1649, 0.5967], ["N", 0.3264, 0.4964, 0.5945], ["N", 0.4949, 0.8277, 0.5967], ["N", 0.4988, 0.3307, 0.5954], ["N", 0.663, 0.6656, 0.5952], ["N", 0.8299, 0.9984, 0.5966], ["N", 0.6635, 0.1617, 0.5961], ["N", 0.8278, 0.4946, 0.5958], ["N", 0.9962, 0.8321, 0.5967], ["N", 0.9991, 0.3322, 0.5975], ["Ga", 0.166, 0.6665, 0.5543], ["Ga", 0.3313, 0.9981, 0.5537], ["Ga", 0.1658, 0.1666, 0.5541], ["Ga", 0.3315, 0.4994, 0.5529], ["Ga", 0.4998, 0.8323, 0.554], ["Ga", 0.5005, 0.3329, 0.5532], ["Ga", 0.6667, 0.6678, 0.5532], ["Ga", 0.833, 0.0001, 0.5545], ["Ga", 0.6672, 0.1662, 0.5539], ["Ga", 0.8325, 0.4988, 0.5535], ["Ga", 0.0006, 0.8345, 0.5541], ["Ga", 0.9999, 0.333, 0.5545], ["N", 0.0, 0.5, 0.5398], ["N", 0.1667, 0.8333, 0.5398], ["N", 0.0, 0.0, 0.5398], ["N", 0.1667, 0.3333, 0.5398], ["N", 0.3333, 0.6667, 0.5398], ["N", 0.3333, 0.1667, 0.5398], ["N", 0.5, 0.5, 0.5398], ["N", 0.6667, 0.8333, 0.5398], ["N", 0.5, 0.0, 0.5398], ["N", 0.6667, 0.3333, 0.5398], ["N", 0.8333, 0.6667, 0.5398], ["N", 0.8333, 0.1667, 0.5398], ["Ga", 0.0, 0.5, 0.4972], ["Ga", 0.1667, 0.8333, 0.4972], ["Ga", 0.0, 0.0, 0.4972], ["Ga", 0.1667, 0.3333, 0.4972], ["Ga", 0.3333, 0.6667, 0.4972], ["Ga", 0.3333, 0.1667, 0.4972], ["Ga", 0.5, 0.5, 0.4972], ["Ga", 0.6667, 0.8333, 0.4972], ["Ga", 0.5, 0.0, 0.4972], ["Ga", 0.6667, 0.3333, 0.4972], ["Ga", 0.8333, 0.6667, 0.4972], ["Ga", 0.8333, 0.1667, 0.4972], ["N", 0.1667, 0.6667, 0.4833], ["N", 0.3333, 1.0, 0.4833], ["N", 0.1667, 0.1667, 0.4833], ["N", 0.3333, 0.5, 0.4833], ["N", 0.5, 0.8333, 0.4833], ["N", 0.5, 0.3333, 0.4833], ["N", 0.6667, 0.6667, 0.4833], ["N", 0.8333, 1.0, 0.4833], ["N", 0.6667, 0.1667, 0.4833], ["N", 0.8333, 0.5, 0.4833], ["N", 0.0, 0.8333, 0.4833], ["N", 1.0, 0.3333, 0.4833], ["Ga", 0.1667, 0.6667, 0.4407], ["Ga", 0.3333, 1.0, 0.4407], ["Ga", 0.1667, 0.1667, 0.4407], ["Ga", 0.3333, 0.5, 0.4407], ["Ga", 0.5, 0.8333, 0.4407], ["Ga", 0.5, 0.3333, 0.4407], ["Ga", 0.6667, 0.6667, 0.4407], ["Ga", 0.8333, 1.0, 0.4407], ["Ga", 0.6667, 0.1667, 0.4407], ["Ga", 0.8333, 0.5, 0.4407], ["Ga", 0.0, 0.8333, 0.4407], ["Ga", 1.0, 0.3333, 0.4407], ["N", 0.0, 0.5, 0.4268], ["N", 0.1667, 0.8333, 0.4268], ["N", 0.0, 0.0, 0.4268], ["N", 0.1667, 0.3333, 0.4268], ["N", 0.3333, 0.6667, 0.4268], ["N", 0.3333, 0.1667, 0.4268], ["N", 0.5, 0.5, 0.4268], ["N", 0.6667, 0.8333, 0.4268], ["N", 0.5, 0.0, 0.4268], ["N", 0.6667, 0.3333, 0.4268], ["N", 0.8333, 0.6667, 0.4268], ["N", 0.8333, 0.1667, 0.4268], ["Ga", 0.0, 0.5, 0.3842], ["Ga", 0.1667, 0.8333, 0.3842], ["Ga", 0.0, 0.0, 0.3842], ["Ga", 0.1667, 0.3333, 0.3842], ["Ga", 0.3333, 0.6667, 0.3842], ["Ga", 0.3333, 0.1667, 0.3842], ["Ga", 0.5, 0.5, 0.3842], ["Ga", 0.6667, 0.8333, 0.3842], ["Ga", 0.5, 0.0, 0.3842], ["Ga", 0.6667, 0.3333, 0.3842], ["Ga", 0.8333, 0.6667, 0.3842], ["Ga", 0.8333, 0.1667, 0.3842], ["N", 0.1667, 0.6667, 0.3703], ["N", 0.3333, 1.0, 0.3703], ["N", 0.1667, 0.1667, 0.3703], ["N", 0.3333, 0.5, 0.3703], ["N", 0.5, 0.8333, 0.3703], ["N", 0.5, 0.3333, 0.3703], ["N", 0.6667, 0.6667, 0.3703], ["N", 0.8333, 1.0, 0.3703], ["N", 0.6667, 0.1667, 0.3703], ["N", 0.8333, 0.5, 0.3703], ["N", 0.0, 0.8333, 0.3703], ["N", 1.0, 0.3333, 0.3703], ["H", 0.3333, 1.0, 0.3481], ["H", 0.1667, 0.1667, 0.3481], ["H", 0.3333, 0.5, 0.3481], ["H", 0.5, 0.8333, 0.3481], ["H", 0.6667, 0.6667, 0.3481], ["H", 0.6667, 0.1667, 0.3481], ["H", 0.8333, 0.5, 0.3481], ["H", 0.0, 0.8333, 0.3481], ["H", 1.0, 0.3333, 0.3481], ["Ga", 0.006, 0.5029, 0.0009], ["Ga", 0.1701, 0.8316, 0.9999], ["Ga", 0.0115, 0.006, 0.001], ["Ga", 0.1702, 0.3344, 0.9982], ["Ga", 0.3367, 0.6675, 0.0001], ["Ga", 0.34, 0.1732, 0.0013], ["Ga", 0.5048, 0.5045, 0.0011], ["Ga", 0.6704, 0.842, 0.0032], ["Ga", 0.4987, 0.003, 0.9971], ["Ga", 0.6734, 0.3377, 0.0006], ["Ga", 0.8367, 0.6743, 0.9995], ["Ga", 0.837, 0.1699, 0.9989], ["N", 0.1695, 0.6663, 0.0151], ["N", 0.3353, 0.003, 0.0133], ["N", 0.1736, 0.1723, 0.0152], ["N", 0.3364, 0.4985, 0.0138], ["N", 0.5021, 0.8405, 0.0138], ["N", 0.5091, 0.3394, 0.014], ["N", 0.6707, 0.6726, 0.0149], ["N", 0.8427, 0.0079, 0.0133], ["N", 0.6686, 0.1673, 0.013], ["N", 0.8384, 0.5076, 0.0133], ["N", 0.0033, 0.8356, 0.0139], ["N", 0.0037, 0.3334, 0.0137], ["Ga", 0.1669, 0.6665, 0.0567], ["Ga", 0.3337, 0.0001, 0.0559], ["Ga", 0.1677, 0.1681, 0.0568], ["Ga", 0.3329, 0.4992, 0.0561], ["Ga", 0.4992, 0.8346, 0.0562], ["Ga", 0.5013, 0.3342, 0.0566], ["Ga", 0.6674, 0.667, 0.0569], ["Ga", 0.8356, 0.0022, 0.0564], ["Ga", 0.6663, 0.1658, 0.0558], ["Ga", 0.8343, 0.5016, 0.0562], ["Ga", 0.0005, 0.8333, 0.0563], ["Ga", 0.0009, 0.333, 0.056], ["N", 0.0, 0.5, 0.0704], ["N", 0.1667, 0.8333, 0.0704], ["N", 0.0, 0.0, 0.0704], ["N", 0.1667, 0.3333, 0.0704], ["N", 0.3333, 0.6667, 0.0704], ["N", 0.3333, 0.1667, 0.0704], ["N", 0.5, 0.5, 0.0704], ["N", 0.6667, 0.8333, 0.0704], ["N", 0.5, 0.0, 0.0704], ["N", 0.6667, 0.3333, 0.0704], ["N", 0.8333, 0.6667, 0.0704], ["N", 0.8333, 0.1667, 0.0704], ["Ga", 0.0, 0.5, 0.113], ["Ga", 0.1667, 0.8333, 0.113], ["Ga", 0.0, 0.0, 0.113], ["Ga", 0.1667, 0.3333, 0.113], ["Ga", 0.3333, 0.6667, 0.113], ["Ga", 0.3333, 0.1667, 0.113], ["Ga", 0.5, 0.5, 0.113], ["Ga", 0.6667, 0.8333, 0.113], ["Ga", 0.5, 0.0, 0.113], ["Ga", 0.6667, 0.3333, 0.113], ["Ga", 0.8333, 0.6667, 0.113], ["Ga", 0.8333, 0.1667, 0.113], ["N", 0.1667, 0.6667, 0.1269], ["N", 0.3333, 1.0, 0.1269], ["N", 0.1667, 0.1667, 0.1269], ["N", 0.3333, 0.5, 0.1269], ["N", 0.5, 0.8333, 0.1269], ["N", 0.5, 0.3333, 0.1269], ["N", 0.6667, 0.6667, 0.1269], ["N", 0.8333, 1.0, 0.1269], ["N", 0.6667, 0.1667, 0.1269], ["N", 0.8333, 0.5, 0.1269], ["N", 0.0, 0.8333, 0.1269], ["N", 1.0, 0.3333, 0.1269], ["Ga", 0.1667, 0.6667, 0.1694], ["Ga", 0.3333, 1.0, 0.1694], ["Ga", 0.1667, 0.1667, 0.1694], ["Ga", 0.3333, 0.5, 0.1694], ["Ga", 0.5, 0.8333, 0.1694], ["Ga", 0.5, 0.3333, 0.1694], ["Ga", 0.6667, 0.6667, 0.1694], ["Ga", 0.8333, 1.0, 0.1694], ["Ga", 0.6667, 0.1667, 0.1694], ["Ga", 0.8333, 0.5, 0.1694], ["Ga", 0.0, 0.8333, 0.1694], ["Ga", 1.0, 0.3333, 0.1694], ["N", 0.0, 0.5, 0.1834], ["N", 0.1667, 0.8333, 0.1834], ["N", 0.0, 0.0, 0.1834], ["N", 0.1667, 0.3333, 0.1834], ["N", 0.3333, 0.6667, 0.1834], ["N", 0.3333, 0.1667, 0.1834], ["N", 0.5, 0.5, 0.1834], ["N", 0.6667, 0.8333, 0.1834], ["N", 0.5, 0.0, 0.1834], ["N", 0.6667, 0.3333, 0.1834], ["N", 0.8333, 0.6667, 0.1834], ["N", 0.8333, 0.1667, 0.1834], ["Ga", 0.0, 0.5, 0.2259], ["Ga", 0.1667, 0.8333, 0.2259], ["Ga", 0.0, 0.0, 0.2259], ["Ga", 0.1667, 0.3333, 0.2259], ["Ga", 0.3333, 0.6667, 0.2259], ["Ga", 0.3333, 0.1667, 0.2259], ["Ga", 0.5, 0.5, 0.2259], ["Ga", 0.6667, 0.8333, 0.2259], ["Ga", 0.5, 0.0, 0.2259], ["Ga", 0.6667, 0.3333, 0.2259], ["Ga", 0.8333, 0.6667, 0.2259], ["Ga", 0.8333, 0.1667, 0.2259], ["N", 0.1667, 0.6667, 0.2398], ["N", 0.3333, 1.0, 0.2398], ["N", 0.1667, 0.1667, 0.2398], ["N", 0.3333, 0.5, 0.2398], ["N", 0.5, 0.8333, 0.2398], ["N", 0.5, 0.3333, 0.2398], ["N", 0.6667, 0.6667, 0.2398], ["N", 0.8333, 1.0, 0.2398], ["N", 0.6667, 0.1667, 0.2398], ["N", 0.8333, 0.5, 0.2398], ["N", 0.0, 0.8333, 0.2398], ["N", 1.0, 0.3333, 0.2398], ["H", 0.3333, 1.0, 0.262], ["H", 0.1667, 0.1667, 0.262], ["H", 0.3333, 0.5, 0.262], ["H", 0.5, 0.8333, 0.262], ["H", 0.6667, 0.6667, 0.262], ["H", 0.6667, 0.1667, 0.262], ["H", 0.8333, 0.5, 0.262], ["H", 0.0, 0.8333, 0.262], ["H", 1.0, 0.3333, 0.262], ["O", 0.1106, 0.7762, 0.6544], ["Y", 0.5802, 0.1333, 0.7361], ["O", 0.475, 0.1562, 0.9088], ["O", 0.9257, 0.2605, 0.858], ["O", 0.7634, 0.8106, 0.7059], ["O", 0.6799, 0.247, 0.7784], ["O", 0.6831, 0.8414, 0.963], ["O", 0.4728, 0.1157, 0.6943], ["O", 0.0112, 0.0977, 0.7068], ["O", 0.0441, 0.2234, 0.757], ["O", 0.7418, 0.5766, 0.8156], ["O", 0.3531, 0.6535, 0.9013], ["O", 0.3305, 0.7612, 0.7779], ["Si", 0.1939, 0.1757, 0.9478], ["O", 0.9479, 0.3801, 0.7624], ["Y", 0.04, 0.8472, 0.9303], ["O", 0.0615, 0.3923, 0.7109], ["O", 0.6679, 0.8262, 0.6507], ["Si", 0.7735, 0.5187, 0.7225], ["O", 0.2302, 0.4781, 0.7586], ["O", 0.1613, 0.2963, 0.9587], ["Y", 0.536, 0.3604, 0.927], ["O", 0.8959, 0.8991, 0.9052], ["O", 0.4586, 0.4665, 0.8971], ["Y", 0.8663, 0.3211, 0.6876], ["Y", 0.3161, 0.8757, 0.6878], ["Si", 0.4958, 0.1544, 0.6608], ["O", 0.7181, 0.4863, 0.8926], ["O", 0.7481, 0.1242, 0.7102], ["O", 0.9754, 0.6306, 0.9181], ["O", 0.838, 0.599, 0.7525], ["Si", 0.9326, 0.4005, 0.8452], ["Si", 0.3779, 0.3519, 0.8127], ["O", 0.4172, 0.8422, 0.7225], ["Si", 0.0023, 0.0757, 0.7414], ["O", 0.3279, 0.6514, 0.9621], ["O", 0.7788, 0.3631, 0.8334], ["Y", 0.7419, 0.755, 0.7522], ["O", 0.4593, 0.3038, 0.8367], ["Si", 0.9549, 0.6413, 0.6631], ["O", 0.8471, 0.8276, 0.7934], ["Y", 0.5781, 0.1911, 0.8199], ["O", 0.3021, 0.2264, 0.7225], ["Si", 0.0916, 0.1073, 0.8261], ["O", 0.5455, 0.6982, 0.8661], ["O", 0.7304, 0.359, 0.7183], ["Y", 0.7615, 0.9857, 0.9183], ["Si", 0.8712, 0.502, 0.898], ["O", 0.1549, 0.7981, 0.9615], ["Y", 0.8107, 0.9985, 0.6817], ["O", 0.0084, 0.7151, 0.8084], ["Y", 0.2376, 0.864, 0.8075], ["O", 0.6331, 0.533, 0.719], ["O", 0.985, 0.4628, 0.9613], ["Y", 0.2639, 0.5653, 0.8056], ["O", 0.3109, 0.8904, 0.9089], ["O", 0.8996, 0.6034, 0.6966], ["O", 0.8387, 0.3518, 0.9136], ["O", 0.4029, 0.0068, 0.8436], ["Si", 0.3377, 0.5029, 0.6617], ["O", 0.8215, 0.7095, 0.9585], ["O", 0.4238, 0.5114, 0.8221], ["O", 0.0051, 0.0184, 0.6511], ["Y", 0.8626, 0.4809, 0.7894], ["Si", 0.4799, 0.623, 0.8971], ["O", 0.0603, 0.0724, 0.8615], ["Si", 0.8342, 0.1027, 0.8447], ["O", 0.6224, 0.7135, 0.9181], ["O", 0.4833, 0.0179, 0.9577], ["O", 0.6383, 0.2909, 0.6503], ["O", 0.7812, 0.996, 0.8709], ["O", 0.8222, 0.1823, 0.9572], ["Si", 0.4604, 0.0117, 0.9231], ["O", 0.0909, 0.878, 0.8817], ["O", 0.207, 0.3483, 0.6516], ["Y", 0.8092, 0.1302, 0.7783], ["O", 0.0657, 0.0253, 0.9618], ["Si", 0.6695, 0.696, 0.9506], ["O", 0.9598, 0.5045, 0.6506], ["O", 0.4695, 0.0013, 0.6483], ["O", 0.3586, 0.1637, 0.6487], ["O", 0.5151, 0.6966, 0.7547], ["Y", 0.4028, 0.449, 0.7397], ["Si", 0.4614, 0.8127, 0.7549], ["Y", 0.2872, 0.0709, 0.8758], ["O", 0.8275, 0.6549, 0.648], ["O", 0.9694, 0.5146, 0.8706], ["Si", 0.8757, 0.7371, 0.8157], ["O", 0.8659, 0.7896, 0.8498], ["Si", 0.2522, 0.0687, 0.736], ["O", 0.7076, 0.0853, 0.824], ["Y", 0.6082, 0.5408, 0.8528], ["O", 0.2043, 0.9722, 0.7058], ["O", 0.4186, 0.3471, 0.7797], ["Y", 0.6476, 0.6488, 0.6772], ["Y", 0.1832, 0.1485, 0.6783], ["O", 0.8441, 0.9836, 0.7521], ["O", 0.3917, 0.5214, 0.6945], ["O", 0.1031, 0.0188, 0.753], ["Y", 0.4383, 0.8366, 0.8665], ["O", 0.5722, 0.9791, 0.9065], ["O", 0.8424, 0.177, 0.6515], ["Y", 0.1965, 0.6582, 0.932], ["O", 0.1606, 0.014, 0.8186], ["O", 0.2851, 0.7264, 0.8348], ["Si", 0.0746, 0.3796, 0.7453], ["O", 0.5882, 0.9673, 0.7652], ["O", 0.9383, 0.0947, 0.8181], ["Si", 0.8388, 0.3352, 0.9483], ["O", 0.3495, 0.2176, 0.9619], ["O", 0.5535, 0.5367, 0.961], ["O", 0.7012, 0.3462, 0.9598], ["O", 0.2062, 0.1381, 0.9148], ["O", 0.2074, 0.2694, 0.8195], ["O", 0.0369, 0.4621, 0.8178], ["Si", 0.965, 0.9083, 0.8735], ["O", 0.3583, 0.0483, 0.7564], ["O", 0.3137, 0.6296, 0.6501], ["O", 0.4762, 0.5103, 0.6453]]}, "definitions": "The barrier for holes is the channel's valence edge less the insulator's, and that for electrons is the insulator's conduction edge less the channel's. By our own rule, the glass's valence edge passes over one filled level for every 20 anions, which in oxides usually puts it 0.2 to 0.7 eV under the highest, and with nitrogen can put it further. Its conduction edge passes over up to as many empty levels that are spread over fewer than ten atoms.", "run_times": ["r²SCAN and HSE06 on the channel's crystal (4 atoms): 11 s on 16 vCPUs (Intel Xeon).", "melt, quench and vibrations of the glass with PET-MAD, 6 runs (110 atoms): 1,613 to 2,934 s each on 4 vCPUs (AMD EPYC).", "r²SCAN relaxation of the glass in the DFT code, 6 runs (110 atoms): 93 to 789 s each on 16 vCPUs (AMD EPYC, Intel Xeon).", "levels of the glass in the DFT code, once with HSE06 and twice with dielectric-dependent PBE0, 6 runs (110 atoms): 239 to 396 s each on 16 vCPUs (AMD EPYC, Intel Xeon).", "melt and quench of the insulator on the channel with PET-MAD, 10 runs (287 atoms): 650 to 1,681 s each on 16 vCPUs (AMD EPYC, Intel Xeon).", "r²SCAN relaxation of the stack in the DFT code, 10 runs (377 atoms): 355 to 463 s each on 16 vCPUs (AMD EPYC)."]}